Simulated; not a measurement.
{"formula": "Zr2Cu", "space_group": "C2/m", "property": "Bader charges", "method": {"name": "r²SCAN, with Bader's analysis of the density", "program": "our DFT code", "known_error": "In our tests on over 100 crystals, our DFT code's and VASP's mean charges of an element differed by 0.01 e in the median, and by about 0.3 e at most, in perchlorates, where our DFT code's match a calculation with all the electrons."}, "notes": ["Sites are numbered by element in the order of the structure's list, and are given only where an element's atoms differ by 0.05 e or more.", "A Bader charge is not an oxidation state: in a salt it's usually smaller, and in an alloy it also counts how the atoms share the space.", "Our own script averages the atoms' charges, and gives any maximum of the density on a bond between two like atoms of a non-metal or metalloid to those atoms.", "Electrons between the atoms, as in an electride, count as an atom's unless the density has a maximum there.", "The remaining notes are on the crystal's structure and ground state.", "A real form can lie above another if it is made at high pressure or temperature. DFT can also misrank two forms, as r²SCAN puts rutile above anatase, and hcp Co above bcc."], "values": {"mean_charges_e": {"Zr": 0.71, "Cu": -1.42}, "charges_of_unlike_sites_e": {"Zr1": 1.03, "Zr2": 0.39}, "mean_basin_volumes_Å3": {"Zr": 19.3, "Cu": 19.8}}, "structure": {"cell": {"a": 10.624, "b": 3.263, "c": 8.146, "beta": 124.12}, "sites": [["Zr", "4i", 0.0744, 0, 0.3406], ["Zr", "4i", 0.3404, 0, 0.9394], ["Cu", "4i", 0.3662, 0, 0.3498]], "relaxed_in": "r²SCAN", "starting_structure": "a calculated one from the Materials Project"}, "ground_state": {"method": "r²SCAN", "program": "our DFT code", "energy_above_hull_meV_per_atom": 45, "magnetic_order": "none"}, "notes_on_the_results": {"notes": ["The remaining notes are on the crystal's structure and ground state.", "The crystal lies 45 meV per atom above another structure of this formula, a measured one (COD 1524981) in space group I4/mmm."]}, "run_times": {"this_property": ["Our DFT code, r²SCAN single point with Bader charges (6 atoms, 810 k-points): 41 s on 4 vCPUs (AMD EPYC)."]}}